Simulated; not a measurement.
{"formula": "CdZnGa4S8", "space_group": "P-4", "property": "spin–orbit splittings at the band edges", "method": {"name": "r²SCAN with spin–orbit coupling", "program": "dft", "known_error": "In our tests on 11 semiconductors with no atom heavier than tellurium, r²SCAN's split-off energies were typically 5% under the measured ones (in Carrier and Wei, arXiv:cond-mat/0403409), while its gaps are usually too narrow, and its spin splittings have had only one test against measurement (Sakano et al., arXiv:1205.3005)."}, "notes": ["The bands, and so the gap, were made self-consistent with spin–orbit coupling, with no atom moved.", "Coordinates of k are in the reciprocal axes of the conventional cell.", "The remaining notes are on the crystal's structure and ground state.", "The gap in r²SCAN is typically 20 to 30% too narrow, by our tests."], "values": {"r²SCAN_gap_without_the_coupling_eV": 2.8, "r²SCAN_gap_with_the_coupling_eV": 2.78, "valence_top_at": "near k = (0.02, 0, 0)", "conduction_bottom_at": "Γ", "valence_split_off_energy_eV": 0.076, "valence_spin_splitting_meV": 7, "valence_spin_splitting_coefficient_α_eV_Å": 0.12, "conduction_spin_splitting_meV": 0, "conduction_spin_splitting_coefficient_α_eV_Å": "under 0.05"}, "structure": {"cell": {"a": 5.443, "c": 10.344}, "sites": [["Cd", "1a", 0, 0, 0], ["Zn", "1d", 0.5, 0.5, 0.5], ["Ga", "1b", 0, 0, 0.5], ["Ga", "1c", 0.5, 0.5, 0], ["Ga", "2g", 0, 0.5, 0.2545], ["S", "4h", 0.2443, 0.2434, 0.3729], ["S", "4h", 0.2665, 0.2701, 0.8617]], "relaxed_in": "r²SCAN", "starting_structure": "a calculated one from the Materials Project"}, "ground_state": {"method": "r²SCAN", "program": "dft", "energy_above_hull_meV_per_atom": 7, "magnetic_order": "none"}, "notes_on_the_results": {"notes": ["Without the coupling, the valence edge at Γ has three levels within 7.7 meV. With it, the second pair of levels there lies 5.1 meV lower than the first, and the third 79 meV lower. That fits one threefold level which the crystal field has split, with a split-off energy of 76 meV, though the levels' orbitals weren't examined.", "Without the coupling, the conduction edge isn't a threefold level that lies clear of the other bands, so it gets no split-off energy.", "Spins at the valence edge: the band's two branches lie 6.8 meV apart. The edge lies 0.024 Å⁻¹ from Γ, where time reversal makes them meet, and 1.1 meV higher than the band there. Near Γ they part by 2αk, with a linear coefficient α of 0.12 eV Å across [0 0 1] and next to nothing along it. The spins turn the opposite way to k as k goes round the point, in Dresselhaus's pattern. Their component along any one axis makes up at most 50% of their squared length, with each direction of k weighted by its splitting squared. Rashba's pattern makes up 0% of the spins' squared length, with the same weights.", "Spins at the conduction edge: the band's two branches lie within 1 meV of each other. Near Γ they have no splitting that is linear in k, or one with a coefficient under 0.05 eV Å."]}, "run_times": {"this_property": ["r²SCAN+SOC single point with band energies (14 atoms, 36 k-points, with a search for the band edges over many further k-points): 55 s on 16 vCPUs (Intel Xeon)."]}}